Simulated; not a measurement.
{"formula": "La8GaSb5", "space_group": "I-4", "property": "Bader charges", "method": {"name": "r²SCAN+rVV10, with Bader's analysis of the density", "program": "our DFT code", "known_error": "In our tests on over 100 crystals, our DFT code's and VASP's mean charges of an element differed by 0.01 e in the median, and by about 0.3 e at most, in perchlorates, where our DFT code's match a calculation with all the electrons."}, "notes": ["A Bader charge is not an oxidation state: in a salt it's usually smaller, and in an alloy it also counts how the atoms share the space.", "Our own script averages the atoms' charges, and gives any maximum of the density on a bond between two like atoms of a non-metal or metalloid to those atoms.", "Electrons between the atoms, as in an electride, count as an atom's unless the density has a maximum there.", "The values leave out spin–orbit coupling."], "structure": {"cell": {"a": 9.612, "c": 9.713}, "sites": [["La", "8g", 0.07, 0.3114, 0.9476], ["La", "8g", 0.0715, 0.1779, 0.3005], ["Ga", "2a", 0, 0, 0], ["Sb", "2c", 0, 0.5, 0.25], ["Sb", "8g", 0.1215, 0.2504, 0.6237]], "relaxed_in": "r²SCAN+rVV10", "starting_structure": "a calculated one from the Alexandria database"}, "values": {"mean_charges_e": {"La": 1.31, "Ga": -1.81, "Sb": -1.74}, "mean_basin_volumes_Å3": {"La": 25.8, "Ga": 35.9, "Sb": 41.3}}, "ground_state": {"method": "r²SCAN+rVV10", "program": "our DFT code", "energy_above_hull_meV_per_atom": 8, "magnetic_order": "none"}, "run_times": {"this_property": ["Our DFT code, r²SCAN+rVV10 single point with Bader charges (14 atoms, 192 k-points): 29 s on 16 vCPUs (AMD EPYC)."]}}